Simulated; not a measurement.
{"material": "amorphous Si₅₀K₃₀P₁₅Na₅ oxide", "nominal_atomic_percent": {"K": 11.76, "Na": 1.96, "O": 60.78, "P": 5.88, "Si": 19.61}, "how_its_cells_were_made": "The learned potential PET-MAD-S 1.6 cooled 6 melts of about 102 atoms (starting temperature 3800 to 4200 K) at 83 to 93 K/ps, with its pressure corrected to DFT's, to 45% of their starting temperature, and then to 300 K in a few ps. VASP, in r²SCAN+rVV10 without spin, then relaxed each glass's atoms and volume at 0 K. Springs kept the hot anions from pairing. So fast a quench leaves more disorder than a real glass has, and the composition may really crystallise or unmix.", "cells": 6, "density": {"method": "The volume that VASP's r²SCAN+rVV10 gave after the learned potential's quench.", "known_error": "It was 4% from the measured density (root mean square) in 45 oxide glasses and dense films.", "g_per_cm3": 2.29}, "thermal_conductivity": {"method": "Calculated by the harmonic theory of Allen and Feldman, in r²SCAN+rVV10 without spin, by our plane-wave PAW DFT code. That relaxed each cell's atoms again at its volume, to 0.003 eV/Å, and found its force constants by perturbation theory, at 500 eV and Γ. They were interpolated to 4×4×4 wavevectors, with the long-ranged forces of the Born charges. A mode's diffusivity sums its couplings to the others by the heat flux, and we gave that sum's delta function a Gaussian's standard deviation of 1.3 meV, which is four spacings of the lower half of the modes. The modes have Bose–Einstein statistics, and the structure is frozen at every temperature. Anharmonicity, the long free paths of sound waves, any electrons' heat and a film's interfaces are left out.", "known_error": "It usually reads low, and it failed its check on films. For about 55 bulk oxide glasses at room temperature, it gave a median 0.8 of the measured value, and 0.65 to 1.1 for eight in ten. About a quarter of those were measured as diffusivities, which we multiplied by our own heat capacities. For 19 oxide and nitride films the median was 0.8 too, but that range was 0.5 to 1.6, and it predicted the changes between one laboratory's films no better than assuming none. In–Zn and In–Ga–Zn oxides read 0.45 to 0.75, and no oxide of Hf or Zr could be checked. Other temperatures are nearly unchecked, and the cold values can be much lower still, as Si₃N₄'s was at 100 K.", "numerical_tests": "In tests on three to fourteen oxide cells each, other k-points, a higher cutoff or HSE06 moved the value at 300 K by under 2%. Twice the atoms moved Al₂O₃'s by 2%, and SiO₂'s by −1 ± 8%. VASP's force constants, with our own sum, agreed within 3% in two cells.", "cautions": ["Some of these results are doubtful; see the notes after them."], "at_300_k_w_per_m_k": 0.53, "its_standard_error_over_the_cells": 0.02, "by_cell_at_300_k_w_per_m_k": {"1": 0.539, "2": 0.531, "3": 0.536, "4": 0.468, "5": 0.517, "6": 0.588}, "thermal_diffusivity_at_300_k_mm2_per_s": 0.313, "by_temperature_w_per_m_k": {"100 K": 0.322, "150 K": 0.404, "200 K": 0.459, "250 K": 0.499, "300 K": 0.53, "400 K": 0.574, "500 K": 0.602, "600 K": 0.622}, "notes_on_the_results": {"cautions": ["In cells 4, 5 and 6, some interpolated modes away from Γ are imaginary, and are left out."]}}, "minimum_thermal_conductivity": {"method": "Cahill and Pohl's formula, for comparison, with the speeds of sound from Voigt's averages of VASP's r²SCAN+rVV10 elastic constants. For those a learned potential proposed how the ions follow a strain.", "known_error": "For about 75 oxides and nitrides, the value at 300 K was a median 1.0 times the measured one, and 0.7 to 1.6 for eight in ten. Such cells' Young's moduli average about a fifth under the measured ones, so the speeds are probably a tenth low.", "longitudinal_and_transverse_speeds_km_per_s": [4.22, 2.38], "at_300_k_w_per_m_k": 0.73, "at_high_temperature_w_per_m_k": 0.78}, "thermodynamics": {"method": "Our harmonic sums over the same r²SCAN+rVV10 modes of our DFT code, at constant volume.", "known_error": "They weren't checked against measurements. They leave out anharmonicity, expansion, the glass transition and the configurational entropy.", "heat_capacity_j_per_g_k": {"100 K": 0.339, "150 K": 0.473, "200 K": 0.579, "250 K": 0.666, "300 K": 0.737, "400 K": 0.846, "500 K": 0.92, "600 K": 0.97}, "vibrational_entropy_at_300_k_j_per_k_and_mole_of_atoms": 18.9, "zero_point_energy_mev_per_atom": 90.6}, "vibrations": {"method": "Our sums over the same harmonic r²SCAN+rVV10 modes and Allen–Feldman diffusivities of our DFT code, with the cells pooled. A participation ratio is 1 where all atoms share a mode's energy equally.", "known_error": "They weren't checked against measurements. In four cells of various glasses, VASP's wavenumbers agreed within about 5 cm⁻¹ (root mean square). So small a cell describes the lowest band poorly, and overstates a localised mode's participation ratio.", "columns": ["per cent of the modes", "their mean diffusivity in mm²/s", "per cent of the conductivity at 300 K", "their mean participation ratio at Γ", "per cent of the infrared intensity at Γ, by the Born charges of every cell"], "by_wavenumber_per_cm": {"0 to 100": [12.1, 0.54, 31.7, 0.27, 0.8], "100 to 200": [16.9, 0.384, 30.4, 0.31, 2.5], "200 to 300": [11.2, 0.266, 12.9, 0.36, 1.6], "300 to 400": [10.7, 0.23, 9.6, 0.37, 2.9], "400 to 500": [10.0, 0.205, 6.9, 0.38, 9.1], "500 to 600": [6.2, 0.131, 2.3, 0.29, 4.2], "600 to 700": [4.4, 0.187, 1.9, 0.29, 2.7], "700 to 800": [5.9, 0.162, 1.8, 0.24, 7.0], "800 to 900": [3.3, 0.063, 0.3, 0.12, 5.8], "900 to 1000": [3.5, 0.08, 0.3, 0.09, 14.1], "1000 to 1100": [7.0, 0.172, 1.0, 0.19, 29.2], "1100 to 1200": [6.6, 0.203, 0.8, 0.18, 14.9], "1200 to 1300": [2.0, 0.072, 0.1, 0.05, 4.6], "1300 to 1400": [0.2, 0.042, 0.0, 0.04, 0.6]}}, "dielectric_response": {"method": "Perturbation theory in r²SCAN+rVV10 by our DFT code, on a shifted 2×2×2 mesh, with the ions' part from the harmonic modes at Γ. One soft mode can dominate that part in a cell, so these are medians over every cell.", "known_error": "These weren't themselves checked against measurements. In 356 oxide cells both constants were a median 2% above those of a method in VASP, whose static constant erred by about 25% against measured oxides. That one was 1.6 to 1.8 times too high for five of nine films with much La or Zr, and only 0.4 to 0.6 of the four highest measured constants, those of Nb₂O₅, SrTa₂O₆, LaLuO₃ and a bismuth borate.", "electronic_dielectric_constant": 2.16, "static_dielectric_constant": 5.69, "mean_born_charges_e": {"K": 1.17, "Na": 1.06, "O": -1.55, "P": 3.16, "Si": 3.03}}, "run_times": ["r²SCAN+rVV10 relaxation, perturbation theory with a field and Allen–Feldman sums in our DFT code, 6 runs (102 atoms): 442 to 623 s each on 16 vCPUs (AMD EPYC)."]}